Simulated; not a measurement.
{"formula": "C15H24N2O4", "space_group": "P1", "property": "band gap under pressure", "method": {"name": "r²SCAN+rVV10, from cells of slightly less and more volume with the shape and atoms relaxed, at 0 K", "program": "dft", "known_error": "In our tests of r²SCAN on nine mostly stiff crystals without moments, the gap's dE/d ln V was on average 1.0 eV from the measured one and its dE/dP 7 meV per GPa, though a soft crystal's error per GPa can be many times that."}, "notes": ["The remaining notes are on the crystal's structure and ground state.", "In a crystal of molecules, the gap in r²SCAN+rVV10 was typically 35 to 45% narrower than by G₀W₀ in our tests."], "caution": "Some of these results are doubtful; see the notes after them.", "structure": {"cell": {"a": 5.097, "b": 5.411, "c": 13.987, "alpha": 86.77, "beta": 81.59, "gamma": 70.17}, "sites": [["C", "1a", 0, 0, 0], ["C", "1a", -0.0895, 0.517, 0.7204], ["C", "1a", -0.0625, 0.6435, 0.6213], ["C", "1a", 0.0676, 0.2953, 0.1187], ["C", "1a", 0.4405, 0.9683, 0.6366], ["C", "1a", 0.5417, 0.3941, 0.9417], ["C", "1a", 0.6327, 0.1486, 0.8987], ["C", "1a", 0.6781, 0.4419, 0.0141], ["C", "1a", 0.6597, 0.7404, 0.579], ["C", "1a", 0.7087, 0.8125, 0.4713], ["C", "1a", 0.7145, 0.0934, 0.4557], ["C", "1a", 0.863, 0.9511, 0.9281], ["C", "1a", 0.9105, 0.2452, 0.0436], ["C", "1a", 0.9305, 0.9824, 0.2429], ["C", "1a", 0.9467, 0.2594, 0.2235], ["H", "1a", 0.0109, 0.8098, 0.6255], ["H", "1a", 0.0701, 0.497, 0.112], ["H", "1a", 0.095, 0.501, 0.5716], ["H", "1a", 0.0821, 0.2697, 0.3572], ["H", "1a", 0.1807, 0.8475, 0.023], ["H", "1a", 0.1363, 0.5034, 0.2771], ["H", "1a", 0.1102, 0.4524, 0.7501], ["H", "1a", 0.2865, 0.1636, 0.1075], ["H", "1a", 0.3439, 0.1835, 0.2651], ["H", "1a", 0.2557, 1.0591, 0.6], ["H", "1a", 0.2878, 0.9023, 0.4458], ["H", "1a", 0.3645, 0.5489, 0.9178], ["H", "1a", 0.3692, 0.9039, 0.708], ["H", "1a", 0.493, 0.5814, 0.4262], ["H", "1a", 0.5249, 0.1123, 0.8425], ["H", "1a", 0.5269, 0.82, 0.3473], ["H", "1a", 0.5306, 0.1209, 0.6464], ["H", "1a", 0.6085, 0.6337, 0.0476], ["H", "1a", 0.5807, 0.5746, 0.5809], ["H", "1a", 0.7381, 0.4058, 0.2411], ["H", "1a", 0.7539, 0.6517, 0.7723], ["H", "1a", 0.8472, 0.3443, 0.7168], ["H", "1a", 0.9342, 0.7589, 0.8953], ["H", "1a", 0.9102, 0.6764, 0.4388], ["O", "1a", 0.1512, 0.8076, 0.2634], ["O", "1a", 0.4978, 0.2655, 0.4317], ["O", "1a", 0.7015, 0.9495, 0.2359], ["O", "1a", 0.9369, 0.1321, 0.4691], ["N", "1a", 0.1386, 0.3071, 0.2852], ["N", "1a", 0.4885, 0.7775, 0.4199]], "relaxed_in": "r²SCAN+rVV10", "starting_structure": "a measured one from the Crystallography Open Database"}, "values": {"gap_slope_with_pressure_meV_per_GPa": null, "gap_slope_with_log_volume_eV": null, "least_direct_gap_slope_with_log_volume_eV": null, "hydrostatic_bulk_modulus_GPa": null}, "ground_state": {"method": "r²SCAN+rVV10", "program": "dft", "energy_above_hull_meV_per_atom": 94, "band_gap_eV": 4.3, "magnetic_order": "none"}, "notes_on_the_results": {"notes": ["Under pressure the cell's shape doesn't follow smoothly, so the numbers that follow may be far off, and don't count as results. With 2% less and more volume (steps of 0.02 in ln V), and the shape and atoms relaxed, the pressure changes by +0.31 and −0.25 GPa, which is a bulk modulus of 14.2 GPa. Each 1% of volume changes a by 0.25%, b by 0.12% and c by 0.57%, and the angles too. The r²SCAN+rVV10 gap changes by −39 meV when squeezed and by +37 meV when stretched, so dE/d ln V is 1.89 eV and dE/dP is −133.8 meV per GPa. The least direct gap changes by −26 meV when squeezed and by +24 meV when stretched, so its dE/d ln V is 1.25 eV and its dE/dP is −88.2 meV per GPa.", "Its elastic constants didn't settle whether the structure is mechanically stable, and these results are for it with its symmetry kept.", "The remaining notes are on the crystal's structure and ground state.", "The crystal's relaxation moved far from the starting structure.", "Its volume ends 7% smaller than in the measured structure from which it began. The calculation leaves out thermal and zero-point expansion."]}, "run_times": {"this_property": ["r²SCAN+rVV10 relaxation in a fixed cell, 11 runs (45 atoms, 140 k-points): from 39 s (1 step) to 3.2 min (9 steps) on 16 vCPUs, summing to 21 min.", "r²SCAN+rVV10 single point with band energies, 3 runs (45 atoms): from 18 s (32 k-points, bands at 55 k-points) to 30 s (30 k-points, bands at 55 k-points) on 16 vCPUs (Intel Xeon), summing to 72 s.", "Together these used 5.9 vCPU-hours."]}}